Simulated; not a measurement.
{"formula": "TaVO5", "space_group": "P4/n", "property": "infrared spectrum", "method": {"name": "r²SCAN, from the harmonic vibrations at Γ and the Born charges", "program": "dft", "known_error": "In our tests of r²SCAN on 200 measured infrared and Raman lines of 41 crystals, half of the frequencies were within 1.6% and nine in ten within 7%, soft ones worst, but no intensity was compared with a measurement."}, "notes": ["By symmetry, the optical modes are 5Ag + 4Bg + 6Eg, seen in Raman spectra alone; 5Au + 5Eu, seen in infrared spectra alone; and 3Bu, seen in neither.", "Only a few kinds of bond are examined in naming a mode's motion, so it may also stretch others.", "The lines are at their harmonic, transverse frequencies. Stability away from Γ wasn't calculated. Intensities are areas, averaged over directions and for a mole of the formula as it's written. A relative one has the largest as 100, and is null where symmetry forbids the line. Brackets give the direction of the field that is absorbed. Only the main shares of the kinetic energy are given.", "The values leave out spin–orbit coupling.", "The remaining notes are on the crystal's structure and ground state.", "In our tests on thirteen oxides of pentavalent V, the gap in r²SCAN was from 13% narrower than the measured one to 30% wider, and more often wider."], "values": {"infrared_active_lines": 10, "strongest_line_cm-1": 750, "its_intensity_km_per_mol": 7076, "total_intensity_km_per_mol": 13573, "highest_polar_longitudinal_frequency_cm-1": 1028, "lines": [{"frequency_cm-1": 72, "symmetry": "Eg", "relative_intensity": null, "raman_active": true, "kinetic_energy": "Ta 76%"}, {"frequency_cm-1": 88, "symmetry": "Ag", "relative_intensity": null, "raman_active": true, "kinetic_energy": "O 55%, Ta 45%"}, {"frequency_cm-1": 125, "symmetry": "Ag", "relative_intensity": null, "raman_active": true, "kinetic_energy": "O 51%, Ta 49%"}, {"frequency_cm-1": 133, "symmetry": "Bg", "relative_intensity": null, "raman_active": true, "kinetic_energy": "O 58%, V 42%"}, {"frequency_cm-1": 175, "symmetry": "Eu (⊥ c)", "relative_intensity": 16, "raman_active": false, "kinetic_energy": "O 62%, Ta 26%"}, {"frequency_cm-1": 181, "symmetry": "Au (∥ c)", "relative_intensity": 2, "raman_active": false, "kinetic_energy": "Ta 37%, O 35%, V 28%"}, {"frequency_cm-1": 189, "symmetry": "Eg", "relative_intensity": null, "raman_active": true, "kinetic_energy": "O 81%, V 17%"}, {"frequency_cm-1": 243, "symmetry": "Eu (⊥ c)", "relative_intensity": 23, "raman_active": false, "kinetic_energy": "O 91%"}, {"frequency_cm-1": 243, "symmetry": "Eg", "relative_intensity": null, "raman_active": true, "kinetic_energy": "O 89%"}, {"frequency_cm-1": 266, "symmetry": "Bu", "relative_intensity": null, "raman_active": false, "kinetic_energy": "O 100%"}, {"frequency_cm-1": 285, "symmetry": "Au (∥ c)", "relative_intensity": 0, "raman_active": false, "kinetic_energy": "O 98%"}, {"frequency_cm-1": 299, "symmetry": "Eu (⊥ c)", "relative_intensity": 1, "raman_active": false, "kinetic_energy": "O 87%"}, {"frequency_cm-1": 307, "symmetry": "Eg", "relative_intensity": null, "raman_active": true, "kinetic_energy": "O 76%, V 22%"}, {"frequency_cm-1": 370, "symmetry": "Bg", "relative_intensity": null, "raman_active": true, "kinetic_energy": "O 84%, V 16%"}, {"frequency_cm-1": 372, "symmetry": "Eg", "relative_intensity": null, "raman_active": true, "kinetic_energy": "O 79%", "motion": "stretches Ta–O"}, {"frequency_cm-1": 387, "symmetry": "Eu (⊥ c)", "relative_intensity": 11, "raman_active": false, "kinetic_energy": "O 72%, V 22%"}, {"frequency_cm-1": 399, "symmetry": "Bu", "relative_intensity": null, "raman_active": false, "kinetic_energy": "O 100%"}, {"frequency_cm-1": 412, "symmetry": "Ag", "relative_intensity": null, "raman_active": true, "kinetic_energy": "O 99%"}, {"frequency_cm-1": 424, "symmetry": "Bg", "relative_intensity": null, "raman_active": true, "kinetic_energy": "O 86%"}, {"frequency_cm-1": 468, "symmetry": "Au (∥ c)", "relative_intensity": 4, "raman_active": false, "kinetic_energy": "O 61%, V 39%"}, {"frequency_cm-1": 660, "symmetry": "Au (∥ c)", "relative_intensity": 29, "raman_active": false, "kinetic_energy": "O 95%", "motion": "stretches Ta–O"}, {"frequency_cm-1": 661, "symmetry": "Ag", "relative_intensity": null, "raman_active": true, "kinetic_energy": "O 96%", "motion": "stretches Ta–O"}, {"frequency_cm-1": 742, "symmetry": "Bg", "relative_intensity": null, "raman_active": true, "kinetic_energy": "O 72%, V 28%", "motion": "stretches V–O"}, {"frequency_cm-1": 750, "symmetry": "Eu (⊥ c)", "relative_intensity": 100, "raman_active": false, "kinetic_energy": "O 62%, V 37%", "motion": "stretches V–O"}, {"frequency_cm-1": 763, "symmetry": "Eg", "relative_intensity": null, "raman_active": true, "kinetic_energy": "O 62%, V 37%", "motion": "stretches V–O"}, {"frequency_cm-1": 961, "symmetry": "Bu", "relative_intensity": null, "raman_active": false, "kinetic_energy": "O 100%", "motion": "stretches Ta–O and V–O"}, {"frequency_cm-1": 986, "symmetry": "Au (∥ c)", "relative_intensity": 5, "raman_active": false, "kinetic_energy": "O 85%", "motion": "stretches V–O and Ta–O"}, {"frequency_cm-1": 992, "symmetry": "Ag", "relative_intensity": null, "raman_active": true, "kinetic_energy": "O 100%", "motion": "stretches Ta–O and V–O"}]}, "structure": {"origin_choice": 2, "cell": {"a": 6.749, "c": 3.989}, "sites": [["Ta", "2c", 0.25, 0.25, 0.2886], ["V", "2a", 0.25, 0.75, 0], ["O", "2c", 0.25, 0.25, 0.7442], ["O", "8g", 0.0417, 0.719, 0.7636]], "relaxed_in": "r²SCAN", "starting_structure": "a calculated one from the Open Quantum Materials Database"}, "ground_state": {"method": "r²SCAN", "program": "dft", "energy_above_hull_meV_per_atom": 26, "magnetic_order": "none"}, "notes_on_the_results": {"notes": ["The Born charges, as means over directions and each element's atoms, are 8.13 for Ta, 4.86 for V and −2.60 for O. A line's dipole needn't follow from the mean Born charges, since their principal values run from 3.20 to 5.69 for V and from −5.89 to −0.83 for O.", "The remaining notes are on the crystal's structure and ground state.", "The crystal lies 26 meV per atom above another structure of this formula, a measured one (COD 1001386) in space group Pnma."]}, "run_times": {"this_property": ["r²SCAN DFPT Γ-point phonons, permittivity and Born charges with their ground state (14 atoms, 80 k-points, further k-points of its own for the field's response): 52 s on 16 vCPUs (AMD EPYC)."]}}